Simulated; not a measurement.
{"subject": "a clean grain boundary", "material": "Mo (bcc)", "boundary": "Σ3 (552)/(112)[1-10] asymmetric tilt boundary", "method": "Plane-wave PAW DFT in our DFT code, at 0 K, without vibrations or spin–orbit coupling. The cell is a periodic bicrystal of 60 atoms, with two equivalent boundaries about 13 Å apart. r²SCAN relaxed its atoms (to 0.01 eV/Å, from a shaken start in place of the program's test for saddles) and its third vector, with the other two held at r²SCAN's bulk lattice. The boundary's energy is the bicrystal's excess over the perfect crystal, on the same k-points in the plane. The work of separation is the energy to part one boundary into two faces in the same repeat, so it has no plastic work and no larger reconstruction. The faces are as the cut leaves them, and may keep part of the boundary. r²SCAN relaxed the faces on a coarser mesh, and their energy is on the bicrystal's. The values in PBEsol and RPBE are single points on r²SCAN's structures, scaled evenly to each method's own bulk volume. The bicrystal's mesh has 96 k-points, a Gaussian smearing of 0.15 eV is extrapolated to none, and the smooth cutoff's middle is 450 eV in r²SCAN, 450 eV in PBEsol and 450 eV in RPBE. The search for lower electronic states was on for these energies.", "search": "Potentials only proposed the structures. 999 trials, many with annealing, varied the grains' slide and the boundary's number of atoms, in repeats of up to 2 coincidence cells. Most ran on the learned potential NEP89, and the learned potential PET-MAD ranked the best. The first two searches, which were independent, ended on the same energy. r²SCAN relaxed 3 candidates, and this is the lowest that ended soundly, or the simplest within 0.003 J/m² plus 0.7% of it. The cut is the weakest that the potential found among 41 flat and wavy ones.", "lab_check": "This sort missed its lab check, of clean boundaries in metals. The median of three of our higher-energy boundaries stood for a polycrystal. The energies were measured hot, and ours are at 0 K. Works of separation are unchecked.", "our_tests": "These are of samples from all our crystals. Of 62 boundaries searched again, about three times as long and from other seeds, 4 fell by 3 to 5% in energy and no other by over 1%. In 30, grains 1.7 times as thick changed the energy by 1.3% on average (at most 6.5%), and the excess volume by 0.03 Å (10% of its mean). Relaxing 13 again, with no symmetry and the program's own tolerances and test for saddles, left 12 within 0.5%, while one grain of the other transformed. On six, VASP's r²SCAN was within 3% of our DFT code's in the work of separation, and in the energy within 4%, or 0.003 J/m² for a twin of 0.02.", "geometry": {"disorientation_deg": 60.0, "lower_grain's_directions": {"x": "[1-10]", "y": "[11-5]"}, "r²SCAN_lattice_constants_A": [3.151, 3.151, 3.151], "in_series": ["the misorientation of the (111) twin, on other planes through [1-10], at 19.5° (the plane's inclination to (111))"]}, "boundary_energy_J_m2": {"r²SCAN": 1.959, "PBEsol": 1.894, "RPBE": 1.733}, "work_of_separation_J_m2": {"r²SCAN": 4.45, "PBEsol": 4.76, "RPBE": 3.84}, "agreement": "The methods agree on the sign of the boundary's energy, and span 12% of r²SCAN's value. The methods agree on the sign of the work of separation, and span 21% of r²SCAN's value.", "r²SCAN_form": {"about": "A bond joins atoms within 3.8 Å. An atom is disturbed if its nearest shells, of twelve or more atoms, lie, as a root mean square, over a tenth of the shortest bond from their places in either grain. A hole's radius is the distance from its middle to the nearest nucleus. Counts are for one boundary.", "excess_volume_A3_per_A2": 0.25, "repeat_in_coincidence_cells": 1, "repeat's_area_A2": 36.5, "the_boundary's_plane_is": "no mirror or glide plane", "disturbed_atoms_per_nm2": 32.9, "net_bonds_missing_per_nm2": 21.9, "bonds_cut_in_separation_per_nm2": 54.8, "shortest_distances_A": {"bicrystal": {"Mo–Mo": 2.45}, "bulk": {"Mo–Mo": 2.73}}, "roomiest_hole's_radius_A": {"bicrystal": 2.13, "bulk": 1.76}}, "r²SCAN_sites": {"about": "The 12 most disturbed of the boundary's unlike sites, and then the bulk's.", "columns": ["element", "height_over_the_boundary_A", "in_each_repeat", "bonds", "shortest_bond_A", "mean_bond_A", "voronoi_volume_A3", "bader_charge_e"], "rows": [["Mo", 0.22, 1, 11, 2.46, 2.78, 15.2, -0.21], ["Mo", -0.87, 1, 11, 2.45, 2.79, 15.5, -0.2], ["Mo", 1.41, 1, 11, 2.45, 2.79, 15.5, -0.19], ["Mo", -0.15, 1, 14, 2.8, 3.01, 18.3, 0.14], ["Mo", -2.1, 1, 12, 2.46, 2.84, 15.5, -0.12], ["Mo", 1.18, 1, 14, 2.72, 2.98, 17.5, 0.1], ["Mo", -1.51, 1, 14, 2.73, 2.94, 16.7, 0.09], ["Mo", -1.12, 1, 13, 2.64, 2.94, 17.0, 0.06], ["Mo", 1.26, 1, 13, 2.62, 2.93, 16.8, 0.04], ["Mo", 2.55, 1, 13, 2.53, 2.88, 15.6, -0.04], ["Mo", -2.42, 1, 13, 2.65, 2.93, 16.9, 0.06], ["Mo", 2.54, 1, 13, 2.68, 2.92, 16.8, 0.05], ["Mo", "bulk", null, 14, 2.73, 2.91, 15.6, 0.0]]}, "r²SCAN_other_forms": [{"repeat_in_coincidence_cells": 2, "boundary_energy_J_m2": 2.138, "excess_volume_A3_per_A2": 0.24}, {"repeat_in_coincidence_cells": 1, "boundary_energy_J_m2": 2.231, "excess_volume_A3_per_A2": 0.24}], "r²SCAN_structure": {"about": "The relaxed bicrystal, in Cartesian Å. One boundary lies at z = 13.11, and the other at about 0.", "cell": [[4.456, 0.0, 0.0], [0.0, 8.186, 0.0], [0.0, -1.348, 26.23]], "atoms": ["Mo 0.00 0.73 0.55", "Mo 2.23 7.46 0.80", "Mo 0.00 5.93 1.20", "Mo 2.23 4.37 1.79", "Mo 0.00 2.88 2.11", "Mo 2.23 1.37 2.53", "Mo 0.00 -0.15 2.99", "Mo 2.23 6.53 3.39", "Mo 0.00 5.00 3.82", "Mo 2.23 3.48 4.27", "Mo 0.00 1.98 4.68", "Mo 2.23 0.45 5.10", "Mo 0.00 7.13 5.54", "Mo 2.23 5.62 5.98", "Mo 0.00 4.09 6.40", "Mo 2.23 2.57 6.82", "Mo 0.00 1.06 7.26", "Mo 2.23 7.73 7.70", "Mo 0.00 6.21 8.12", "Mo 2.23 4.70 8.53", "Mo 0.00 3.18 8.98", "Mo 2.23 1.66 9.40", "Mo 0.00 0.15 9.81", "Mo 2.23 6.82 10.27", "Mo 0.00 5.31 10.69", "Mo 2.23 3.82 11.01", "Mo 0.00 2.26 11.60", "Mo 2.23 0.73 12.00", "Mo 0.00 7.46 12.24", "Mo 2.23 5.83 12.96", "Mo 2.23 3.01 13.33", "Mo 0.00 1.20 14.30", "Mo 0.00 3.91 14.37", "Mo 0.00 6.55 14.53", "Mo 2.23 -0.65 15.65", "Mo 2.23 2.03 15.66", "Mo 2.23 4.80 15.67", "Mo 0.00 0.24 16.92", "Mo 0.00 2.97 16.94", "Mo 0.00 5.70 16.97", "Mo 2.23 3.87 18.21", "Mo 2.23 6.62 18.23", "Mo 2.23 1.15 18.23", "Mo 0.00 2.05 19.51", "Mo 0.00 -0.67 19.51", "Mo 0.00 4.78 19.52", "Mo 2.23 5.69 20.80", "Mo 2.23 0.22 20.80", "Mo 2.23 2.97 20.81", "Mo 0.00 1.14 22.06", "Mo 0.00 3.87 22.09", "Mo 0.00 6.60 22.11", "Mo 2.23 2.04 23.36", "Mo 2.23 4.81 23.37", "Mo 2.23 -0.70 23.38", "Mo 0.00 0.28 24.50", "Mo 0.00 2.92 24.66", "Mo 0.00 5.64 24.73", "Mo 2.23 3.83 25.70", "Mo 2.23 1.01 26.07"]}, "run_times": ["search for the boundary's low forms, on the learned potential NEP89 (in LAMMPS) and the learned potential PET-MAD, 2 runs: 391 to 442 s each on 16 vCPUs (AMD EPYC).", "r²SCAN relaxation of the bulk, in our DFT code (1 atoms): 12 s on 16 vCPUs (AMD EPYC).", "r²SCAN relaxation of one form of the boundary, with single points of it and of the perfect crystal, in our DFT code, 3 runs (60 to 124 atoms): 181 to 622 s each on 16 vCPUs (AMD EPYC).", "r²SCAN single points of the bicrystal and the perfect crystal, in our DFT code, 2 runs (60 atoms): 997 to 1,202 s each on 16 vCPUs (AMD EPYC).", "search for the weakest cut, on the learned potential PET-MAD (60 atoms): 38 s on 16 vCPUs (Intel Xeon).", "r²SCAN relaxation and single point of the cleaved cell, in our DFT code (60 atoms): 959 s on 16 vCPUs (AMD EPYC).", "PBEsol relaxation of the bulk, in our DFT code (1 atoms): 13 s on 16 vCPUs (AMD EPYC).", "PBEsol single points of the bicrystal and the perfect crystal, in our DFT code (60 atoms): 497 s on 16 vCPUs (AMD EPYC).", "PBEsol single point of the cleaved cell, in our DFT code (60 atoms): 243 s on 16 vCPUs (AMD EPYC).", "RPBE relaxation of the bulk, in our DFT code (1 atoms): 13 s on 16 vCPUs (AMD EPYC).", "RPBE single points of the bicrystal and the perfect crystal, in our DFT code (60 atoms): 419 s on 16 vCPUs (AMD EPYC).", "RPBE single point of the cleaved cell, in our DFT code (60 atoms): 254 s on 16 vCPUs (AMD EPYC).", "r²SCAN single points of the bicrystal and the perfect crystal, in our DFT code (124 atoms): 1,112 s on 32 vCPUs (AMD EPYC)."]}